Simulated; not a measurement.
{"formula": "C2H9N4O4P", "space_group": "Cc", "property": "orbital make-up of the electronic states", "method": {"name": "r²SCAN+rVV10, with Löwdin's projections of the states", "program": "our DFT code", "known_error": "In our tests on 61 crystals, our DFT code and VASP agreed within 0.05 eV on a centre and 1 point on a share nine times in ten, but another choice of orbitals often changes a share by 10 to 60% of itself, and typically moves a centre by 0.1 eV, or by 0.3 for an early metal's d and 0.7 for a metal's p."}, "notes": ["Our DFT code projects the states on free atoms' orbitals, made orthogonal by Löwdin's method, and our own script averages over energy, so counts and shares are approximate.", "A shell's centre is the mean energy of the middle 80% of its filled states, over all its element's atoms, and its marks are the means around their 10% and 90% points. Its count includes its share of the bonds, so a formally empty shell has one too.", "What a shell has below the lowest energy that is counted, as in the 2s bands of N, O and F, is left out, so its count can be short.", "Energies are from the valence-band top, and states are counted down to −12 eV. A shell may have gaps between its marks, so its centre is a mean and needn't be a level. Weight in a distant band can pull a mark far out, and the centre too.", "The shares of the highest filled and the lowest empty state are means over any states that are degenerate with them. Those within 0.3 eV can differ, since a flatter band nearby can outweigh that state.", "The rest of the states lies in shells that aren't named, such as most elements' outer s, or in no orbital, as between the atoms.", "The remaining notes are on the crystal's structure and ground state.", "In a crystal of molecules, the gap in r²SCAN+rVV10 was typically 35 to 45% narrower than by G₀W₀ in our tests."], "structure": {"cell": {"a": 6.632, "b": 6.621, "c": 16.067, "beta": 97.04}, "sites": [["C", "4a", 0, 0.0232, 0], ["C", "4a", 0.2398, 0.4412, 0.0889], ["H", "4a", 0.0565, 0.091, 0.6177], ["H", "4a", 0.067, 0.3374, 0.173], ["H", "4a", 0.2513, 0.0583, 0.9398], ["H", "4a", 0.2195, 0.4139, 0.4452], ["H", "4a", 0.3019, 0.0167, 0.5426], ["H", "4a", 0.3299, 0.2898, 0.2001], ["H", "4a", 0.3777, 0.4008, 0.7834], ["H", "4a", 0.4219, 0.3572, 0.3851], ["H", "4a", 0.454, 0.0412, 0.3193], ["P", "4a", 0.2643, 0.2226, 0.7717], ["O", "4a", 0.0531, 0.2616, 0.7953], ["O", "4a", 0.0974, 0.4934, 0.5394], ["O", "4a", 0.2776, 0.1422, 0.6851], ["O", "4a", 0.3781, 0.0772, 0.841], ["N", "4a", 0.1969, 0.0256, 0.9947], ["N", "4a", 0.2135, 0.349, 0.1607], ["N", "4a", 0.3679, 0.4196, 0.4358], ["N", "4a", 0.4405, 0.4579, 0.0732]], "relaxed_in": "r²SCAN+rVV10", "starting_structure": "a measured one from the Crystallography Open Database"}, "values": {"filled_shells": {"C 2p": {"electrons_per_atom": 1.8, "centre_eV": -6.01, "lower_mark_eV": -9.7, "upper_mark_eV": -3.8}, "H 1s": {"electrons_per_atom": 0.5, "centre_eV": -6.81, "lower_mark_eV": -9.7, "upper_mark_eV": -2.4}, "P 3p": {"electrons_per_atom": 1.5, "centre_eV": -5.17, "lower_mark_eV": -7.8, "upper_mark_eV": -2.7}, "O 2p": {"electrons_per_atom": 5.0, "centre_eV": -2.53, "lower_mark_eV": -6.7, "upper_mark_eV": -0.5}, "N 2p": {"electrons_per_atom": 4.1, "centre_eV": -4.92, "lower_mark_eV": -9.7, "upper_mark_eV": -0.3}}, "shares_within_0.3_eV_of_the_valence_band_top_percent": {"N 2p": 76, "O 2p": 22, "H 1s": 1, "the rest": 1}, "shares_within_0.3_eV_of_the_conduction_band_bottom_percent": {"C 2p": 51, "N 2p": 31, "O 2p": 9, "H 1s": 1, "P 3p": 1, "the rest": 8}, "shares_of_the_highest_filled_state_percent": {"N 2p": 79, "O 2p": 17, "H 1s": 2, "the rest": 1}, "shares_of_the_lowest_empty_state_percent": {"C 2p": 51, "N 2p": 30, "O 2p": 9, "P 3p": 1, "H 1s": 1, "the rest": 8}}, "ground_state": {"method": "r²SCAN+rVV10", "program": "our DFT code", "energy_above_hull_meV_per_atom": 85, "magnetic_order": "none"}, "notes_on_the_results": {"notes": ["The remaining notes are on the crystal's structure and ground state.", "Its volume ends 6% smaller than in the measured structure from which it began. The calculation leaves out thermal and zero-point expansion."]}, "run_times": {"this_property": ["Our DFT code, r²SCAN+rVV10 single point with density of states (40 atoms, 108 k-points, 576-point k-mesh for the density of states): 1.9 min on 16 vCPUs (AMD EPYC)."]}}